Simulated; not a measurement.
{"what": "The passage of one Hf atom through monolayer 1H-WS₂ with one S vacancy in the upper face.", "series": ["Metals through monolayer 1H-WS₂ with one S vacancy in the upper face (the metal changes)", "Hf through openings in monolayer 1H-WS₂ (the opening changes)", "Hf through sheets with one chalcogen vacancy in the upper face (the sheet changes)"], "method": "Plane-wave PAW DFT in our DFT code, with a smooth cutoff about 330 eV, Gaussian smearing of 0.01 eV, a dipole correction and a search for lower electronic states at each minimum and top. Structures, and every value that names no other method, are from r²SCAN+rVV10 on Γ alone, at its own lattice constant. The values of HSE06+rVV10, rev-vdW-DF2, RPBE are single points at those structures, and not their own minima or saddles. HSE06's rVV10 has our DFT code's own fitted damping. RPBE has no dispersion. Each value under energies includes the change that r²SCAN+rVV10 gave on a Γ-centred 3×3 k-mesh. The periodic cell is neutral, with one guest, and the sheet free-standing, with no substrate, metal film or field. Energies are static, with no zero-point or thermal terms, and with collinear spin and no spin–orbit coupling.", "search": "The learned potential PET-MAD-S 1.6 proposed the structures: it dropped the atom on up to ten spots of each face (or of one, where they're alike) and put it at 16 random places in the sheet, all within 2.4 Å of the defect's middle, and relaxed 9 ways through, of which 3 had their minima relaxed in DFT. The minima and tops given here were then relaxed in r²SCAN+rVV10, with every atom free and the cell fixed, the tops by a climbing elastic band. The atom was also dropped into the widest channel in r²SCAN+rVV10 itself. The path is the lowest over all those hops, which may be joined through copies by symmetry. Hops that looked far lower than the highest weren't climbed. No path was tried on which the atom stays behind in place of one of the sheet's, so a lower route may exist.", "lab_check": "The barriers are unchecked, as we found no measured one for a metal's passage through a known opening. Against related measurements, mostly on supported sheets or bulk crystals, r²SCAN+rVV10 missed two of our marks. Taking a top under the free atom's energy plus 0.3 eV as passable, it gave 4 of 5 reported outcomes (3 of them inferred with DFT's help), but not the only one that was blocked, Au at bilayer silica. For K on graphene it gave a binding 46% (0.46 eV) stronger, and a height just over 7% lower, than those on graphite, against marks of 25% and 7%. It met our marks on 6 bond lengths in graphene's holes (1.2% off on average; 4 are EXAFS fits of N-doped carbon powders) and on adatoms' sites and magnetism (5 of 6 right, but not Co's site).", "known_errors": "The search can miss a lower path or minimum. A second one, with other random starts and twice the effort, moved 5 of 58 random cases' barriers by over 0.1 eV: one down by 0.4 eV (53%), and four up by 8 to 14%. Another learned potential led DFT to a barrier over 0.1 eV lower in 2 of 27 (by 4 to 5%), and to such a deeper minimum in 1 of 28 (by 7% of its binding). Cells about twice as large moved 10 barriers by 0.05 eV on average (1.5% of their mean, but 45% of the smallest), and their binding energies by up to 7%, though the cases that depend most on the k-mesh weren't among them. In 4 cases VASP, on the same structures, differed by up to 0.02 eV in the barrier (at most 8%) and up to 0.13 eV in the binding energy (29% of that one).", "definitions": "A minimum counts if the guest has pulled none of the sheet's atoms from its place and lies within 3.2 Å of the defect's axis, or else only where no other was found. A landing is the lowest such one that an atom dropped from that side relaxed into, which can lie within the sheet, or at which the proposed paths stopped at over 2.1 Å from the middle on that side, if the way from there has the same top. A barrier is the path's top over that landing, so it leaves out the energy to get away again afterwards. The binding energy is the free atom's and the empty sheet's, less that of the deepest minimum that counts, which needn't lie on the path. A height is over the sheet's middle plane, as that lies about the atom. The solid metal is hcp Hf.", "empty_sheet": {"cell": "W27S53", "unstrained_lattice_constant_A": 3.17, "faces_are_alike": false, "widest_straight_channel_radius_to_the_nuclei_A": 1.76, "cell_moment_muB": {"r²SCAN+rVV10": 0.0, "HSE06+rVV10": 0.0, "rev-vdW-DF2": 0.0, "RPBE": 0.0}, "highest_filled_and_lowest_empty_level_from_the_upper_vacuum_eV": {"r²SCAN+rVV10": [-5.93, -4.42], "HSE06+rVV10": [-6.2, -4.24]}, "about": "This is the lowest form that was found from starts near the plain cut. One whose atoms have hopped to other sites could be lower.", "largest_move_as_the_opening_relaxed_A": 0.14}, "free_atom_moment_muB": {"r²SCAN+rVV10": 2.0, "HSE06+rVV10": 2.0, "rev-vdW-DF2": 2.0, "RPBE": 2.0}, "energies": {"barrier_from_above_eV": {"r²SCAN+rVV10": 6.38, "HSE06+rVV10": 6.33, "rev-vdW-DF2": 6.41, "RPBE": 6.59}, "barrier_from_below_eV": {"r²SCAN+rVV10": 2.74, "HSE06+rVV10": 2.55, "rev-vdW-DF2": 2.92, "RPBE": 3.18}, "binding_energy_eV": {"r²SCAN+rVV10": 6.4, "HSE06+rVV10": 6.59, "rev-vdW-DF2": 6.14, "RPBE": 5.24}, "top_over_the_free_atom_eV": {"r²SCAN+rVV10": -0.02, "HSE06+rVV10": -0.27, "rev-vdW-DF2": 0.27, "RPBE": 1.35}, "deepest_minimum_over_the_solid_metal_eV": {"r²SCAN+rVV10": 0.28}, "top_over_the_solid_metal_eV": {"r²SCAN+rVV10": 6.67}, "deepest_minimum_over_an_adatom_on_the_perfect_sheet_eV": {"r²SCAN+rVV10": -4.24, "HSE06+rVV10": -4.6, "rev-vdW-DF2": -4.12, "RPBE": -3.91}, "top_over_an_adatom_on_the_perfect_sheet_eV": {"r²SCAN+rVV10": 2.15, "HSE06+rVV10": 1.72, "rev-vdW-DF2": 2.29, "RPBE": 2.68}}, "agreement": {"barrier_from_above": "The 4 functionals span 0.26 eV (4% of r²SCAN+rVV10's value), and agree on the sign.", "binding_energy": "The 4 functionals span 1.35 eV (21% of r²SCAN+rVV10's value), and agree on the sign.", "top_over_the_free_atom": "The 4 functionals span 1.62 eV, and differ in sign."}, "rates": {"about": "log₁₀ of the passages a second of an atom at the upper landing, by Arrhenius's law with an assumed, and not calculated, attempt frequency of 10¹³ per second. It leaves out getting away on the far side, and the atom's leaving by easier ways.", "at_100_C": {"r²SCAN+rVV10": -73.2, "HSE06+rVV10": -72.5, "rev-vdW-DF2": -73.6, "RPBE": -76.0, "spread_in_decades": 3.5}, "at_400_C": {"r²SCAN+rVV10": -34.8, "HSE06+rVV10": -34.4, "rev-vdW-DF2": -35.0, "RPBE": -36.3, "spread_in_decades": 1.9}}, "landing_from_above": {"height_A": 2.0, "nearest_neighbours_A": {"W": [2.7, 2.71, 2.71]}, "guest_hirshfeld_moment_muB": 0.0, "guest_bader_charge_e": 1.32, "largest_move_of_a_sheet_atom_A": 0.11, "cell_moment_muB": {"r²SCAN+rVV10": 0.0, "HSE06+rVV10": 0.0, "rev-vdW-DF2": 0.0, "RPBE": 0.0}, "highest_filled_and_lowest_empty_level_from_the_upper_vacuum_eV": {"r²SCAN+rVV10": [-5.29, -3.64], "HSE06+rVV10": [-5.56, -3.48]}}, "landing_from_below": {"height_A": -2.24, "nearest_neighbours_A": {"S": [2.28, 2.34, 2.51, 3.0], "W": [2.69, 2.95, 3.4]}, "guest_hirshfeld_moment_muB": 0.0, "guest_bader_charge_e": 1.59, "sheet_bonds_opened": ["S–W from 2.41 to 3.58 Å"], "largest_move_of_a_sheet_atom_A": 1.06, "cell_moment_muB": {"r²SCAN+rVV10": 0.0, "HSE06+rVV10": 0.0, "rev-vdW-DF2": 0.0, "RPBE": 0.0}, "highest_filled_and_lowest_empty_level_from_the_upper_vacuum_eV": {"r²SCAN+rVV10": [-5.02, -4.26], "HSE06+rVV10": [-5.27, -4.12]}}, "top_of_the_path": {"height_A": -0.64, "nearest_neighbours_A": {"S": [2.31, 2.58, 2.58], "W": [2.55, 2.73, 2.73, 3.36, 3.36]}, "guest_hirshfeld_moment_muB": 0.0, "guest_bader_charge_e": 1.6, "sheet_bonds_opened": ["S–W from 2.38 to 4.78 Å"], "sheet_bonds_made": ["S–W from 4.08 to 2.56 Å", "S–W from 4.02 to 2.47 Å"], "largest_move_of_a_sheet_atom_A": 1.7, "cell_moment_muB": {"r²SCAN+rVV10": 0.0, "HSE06+rVV10": 0.0, "rev-vdW-DF2": 0.0, "RPBE": 0.0}, "highest_filled_and_lowest_empty_level_from_the_upper_vacuum_eV": {"r²SCAN+rVV10": [-5.07, -4.33], "HSE06+rVV10": [-5.4, -4.16]}, "energy_of_bending_the_sheet_alone_eV": 8.27}, "path": {"about": "From above to below, in r²SCAN+rVV10, without the finer mesh. Energies count from the landing from above, and the images' include the smearing's entropy.", "steps": [{"minimum_eV": 0.0, "height_A": 2.0, "nearest_neighbours_A": {"W": [2.7, 2.71, 2.71]}}, {"hop": "climbed", "top_eV": 6.3, "images_height_A": [2.0, 1.56, 0.85, 0.35, -0.64, -1.53, -2.31, -2.68, -3.25], "images_eV": [0.0, 1.78, 4.85, 5.0, 6.3, 5.46, 4.51, 4.18, 3.64], "images_cell_moment_muB": [0.0, 0.0, 0.0, 0.0, 0.0, 0.0, 2.0, 2.0, 4.0]}, {"minimum_eV": 3.64, "height_A": -3.25, "nearest_neighbours_A": {"S": [2.49, 2.49, 2.5], "W": [3.25]}}, {"hop": "climbed", "top_eV": 4.34, "images_height_A": [-3.25, -3.37, -3.36, -2.76, -2.24], "images_eV": [3.64, 4.04, 4.34, 3.99, 3.62], "images_cell_moment_muB": [4.0, 4.0, 2.0, 2.0, 0.0]}, {"minimum_eV": 3.62, "height_A": -2.24, "nearest_neighbours_A": {"S": [2.28, 2.34, 2.51, 3.0], "W": [2.69, 2.95, 3.4]}}], "crosses_this_far_from_the_axis_A": 1.0, "higher_paths_tops_eV": [6.47, 7.53]}, "structures": {"about": "Cartesian positions in Å, from r²SCAN+rVV10, of the guest and of 24 of the sheet's atoms about its way.", "cell": [[14.265, 8.236, 0.0], [-14.265, 8.236, 0.0], [0.0, 0.0, 17.0]], "empty": ["W 3.14 -1.81 -0.03", "W 1.51 0.87 -0.09", "S 3.07 0.00 1.52", "S 3.16 0.02 -1.60", "W 4.73 0.92 0.00", "W -1.51 0.87 -0.09", "S 0.00 0.00 -1.70", "W -3.16 3.64 0.00", "S -1.54 2.66 1.52", "S -1.60 2.73 -1.60", "W 0.00 3.63 -0.03", "S 1.54 2.66 1.52", "S 1.60 2.73 -1.60", "W 3.16 3.64 0.00", "S 4.74 2.74 1.58", "W -3.14 -1.81 -0.03", "S -1.54 -2.66 1.52", "S -1.56 -2.75 -1.60", "W 1.57 -4.56 0.00", "W 0.00 -1.75 -0.09", "S 1.54 -2.66 1.52", "S 1.56 -2.75 -1.60", "S -3.07 0.00 1.52", "S -3.16 0.02 -1.60"], "landing_from_above": ["Hf 0.02 0.00 1.84", "W 3.17 -1.83 -0.05", "W 1.57 0.91 -0.17", "S 3.05 -0.01 1.51", "S 3.23 -0.03 -1.64", "W 4.73 0.91 0.00", "W -1.57 0.91 -0.17", "S 0.00 0.00 -1.75", "W -3.15 3.64 0.00", "S -1.51 2.65 1.52", "S -1.59 2.81 -1.64", "W 0.00 3.66 -0.05", "S 1.51 2.65 1.51", "S 1.59 2.81 -1.64", "W 3.15 3.64 0.00", "S 4.73 2.73 1.58", "W -3.17 -1.83 -0.05", "S -1.54 -2.64 1.51", "S -1.64 -2.78 -1.64", "W 1.58 -4.55 0.00", "W 0.00 -1.81 -0.17", "S 1.54 -2.64 1.52", "S 1.64 -2.78 -1.64", "S -3.05 -0.01 1.51", "S -3.23 -0.03 -1.64"], "landing_from_below": ["Hf 2.26 -1.13 -2.44", "W 3.04 -1.95 0.00", "W 1.67 1.01 -0.50", "S 3.06 0.05 1.22", "S 3.43 0.82 -2.24", "W 4.79 1.00 -0.18", "W -1.47 0.76 -0.18", "S 0.03 -0.08 -1.94", "W -3.14 3.61 -0.03", "S -1.49 2.55 1.44", "S -1.58 2.72 -1.65", "W 0.02 3.64 -0.08", "S 1.57 2.57 1.38", "S 1.59 3.00 -1.74", "W 3.18 3.70 -0.04", "S 4.74 2.72 1.51", "W -3.17 -1.85 -0.03", "S -1.58 -2.63 1.57", "S -1.61 -2.84 -1.57", "W 1.54 -4.68 0.15", "W -0.12 -1.76 -0.10", "S 1.42 -2.66 1.56", "S 1.38 -3.10 -1.54", "S -3.02 -0.01 1.48", "S -3.18 -0.02 -1.63"], "top_of_the_path": ["Hf 0.92 0.53 -0.77", "W 3.14 -1.89 -0.05", "W 2.97 1.72 0.16", "S 3.28 -0.11 1.62", "S 3.31 -0.03 -1.57", "W 5.15 0.65 0.14", "W -1.76 0.79 -0.32", "S -0.56 -0.32 -2.33", "W -3.18 3.61 -0.04", "S -1.57 2.53 1.40", "S -1.65 2.77 -1.68", "W -0.06 3.66 -0.05", "S 1.54 2.90 1.62", "S 1.63 2.88 -1.57", "W 3.14 4.14 0.14", "S 4.74 2.74 1.69", "W -3.24 -1.87 -0.14", "S -1.62 -2.68 1.42", "S -1.76 -2.93 -1.75", "W 1.54 -4.56 -0.04", "W -0.19 -1.93 -0.32", "S 1.41 -2.63 1.40", "S 1.58 -2.82 -1.68", "S -3.13 -0.07 1.42", "S -3.42 -0.06 -1.75"]}, "run_times": ["relaxation with r²SCAN+rVV10 in our DFT code (3 atoms): 5 s on 8 vCPUs (AMD EPYC).", "starting structures, relaxed by the learned potential PET-MAD-S 1.6 (80 atoms): 53 s on 4 vCPUs (AMD EPYC).", "r²SCAN+rVV10 relaxations in our DFT code, with searches for lower electronic states, 27 runs (80 to 81 atoms): 63 to 1,012 s each on 16 vCPUs (AMD EPYC, AMD EPYC 9755, Intel Xeon).", "a search for resting places and paths, by the learned potential PET-MAD-S 1.6 (81 atoms): 2,167 s on 8 vCPUs (AMD EPYC).", "r²SCAN+rVV10 climbing elastic band in our DFT code, with a search for lower electronic states at its top, 7 runs (81 atoms): 740 to 2,628 s each on 16 vCPUs (AMD EPYC, Intel Xeon).", "single points in our DFT code, with searches for lower electronic states, by r²SCAN+rVV10, rev-vdW-DF2, RPBE, 5 runs (1 to 81 atoms): 61 to 1,390 s each on 16 vCPUs (AMD EPYC, Intel Xeon).", "HSE06+rVV10 single point in our DFT code, started from r²SCAN+rVV10's, with searches for lower electronic states, 3 runs (81 atoms): 426 to 1,547 s each on 16 vCPUs (AMD EPYC, Intel Xeon).", "single points in our DFT code, with searches for lower electronic states, by r²SCAN+rVV10 (80 atoms): 478 s on 16 vCPUs (Intel Xeon).", "HSE06+rVV10 single point in our DFT code, started from r²SCAN+rVV10's, with searches for lower electronic states, 2 runs (1 to 80 atoms): 17 to 33 s each on one H200.", "r²SCAN+rVV10 relaxation of the solid metal in our DFT code (2 atoms): 21 s on 8 vCPUs (AMD EPYC)."]}